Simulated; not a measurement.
{"defect": "a dangling bond on C, backed by three Si", "passivant": "S", "place": "1.0 Å into the 4H-SiC from interface 2, the C face, (000-1), of 4H-SiC under SiO₂", "stack": "SiO₂ on the polar faces of 4H-SiC", "series": ["one dangling bond's passivants (at H185, a dangling bond on C, backed by three Si) in a stack of SiO₂ on the polar faces of 4H-SiC, by the passivant", "S on the dangling bonds in a stack of SiO₂ on the polar faces of 4H-SiC"], "model": "The clean cell has 282 atoms and is 11.1 × 11.1 Å in the plane. It repeats 15 Å of 4H-SiC and 11 Å of amorphous SiO₂, with no vacuum. In the plane the 4H-SiC has r²SCAN's lattice constant (a = 3.078 Å). The film is one small, fully bonded network of about 2.2 g/cm³, which stands in for the glass. Interface 1 has 11 Si–O bonds to the film, with one C adatom on three Si. Interface 2 has eight C–Si and three C–O bonds to the film. The cell is one of 48 networks that were annealed by switching bonds under a model of springs, with eight H atoms on chosen sorts of site. The learned potential PET-MAD relaxed the lowest, and r²SCAN chose among eight for a low energy, a clean gap, a small field in the channel and a usual density. The cell was aged until 47 anneals and pushes with PET-MAD proposed nothing that r²SCAN put 0.01 eV lower. r²SCAN then relaxed its atoms and its period. A real interface has many local structures, and this is only one.", "method": "Plane-wave PAW DFT in our DFT code, with waves that fade out about a cutoff of 510 eV and end at 561, the one k-point (¼, ¼, ¼) and 0.01 eV of Gaussian smearing. The meta-GGA r²SCAN and the screened hybrid HSE06 each relaxed all the atoms, at a fixed lattice. The learned potential PET-MAD, which knows no charge, relaxed 12 starts of the bare defect and 40 with the passivant, and proposed their forms. Rough neutral single points, and then the relaxed states' orbitals, suggested which charges could be stable with the Fermi level between about -1.6 and 4.7 eV on HSE06's scale below. No charge past ±4 was tried, nor past ±2 in a cell that differs from the clean one only by an O atom or an added H. r²SCAN relaxed the likeliest forms, and any that were built by rule, with the charge +1, 0 or −1 when bare and +3, +2, +1, 0 or −1 with the passivant. In each charge that the passivated one held, it also relaxed any new form among the lowest two that another learned potential found from those forms and 32 or more distortions. For the passivated defect that search had two rounds, whose starts and forms are counted together, repeats included. The second had more and other distortions, and handed up to twice as many forms to r²SCAN. HSE06 relaxed the lowest of them, and further starts. Each charge's lowest state was then solved again with a free spin and a search for lower electronic states. A charge counts only if it stays at the defect, and its periodic images are removed by this study's own solution of Komsa and Pasquarello's model for layered dielectrics. The single points are only of the charges that HSE06 holds. So small a cell can't show a shallow level. A layer's band edges are calculated apart, in the same functional on a k-mesh, and lined up by the potential at its inner atoms. They are the bulk material's, and lack a thin layer's confinement, though a monolayer's are those of the lone sheet. A crystal's have r²SCAN's shift from spin–orbit coupling, which nothing else has, and a glass's lie in the tails of its bands. No energy has vibrations or temperature.", "known_errors": "Against 10 measured activation energies of H₂'s reaction with dangling bonds and of the H's loss, with zero-point terms, HSE06 was 0.35 eV off on average (16% of their size). That missed our marks, but beat predicting no change between like cases. The others' mean misses were: HISS 0.36 eV (17%), r²SCAN 0.39 eV (18%). At the Si and Ge of a channel, its barriers counted from H₂ in the gas were on average 0.33 eV too low (21%), and its energies to free an H atom 0.48 eV too high (18%). Some of the measured barriers count from H₂ dissolved in the oxide, which could move that first error by 0.1 eV (6%) either way. Those are all in Si, SiGe, SiC or SiO₂, and no other material's, passivant's or step's energy was checked. r²SCAN's anharmonic X–H stretches were on average 2.6% from 12 measured ones, some of them on free surfaces. That failed our check, as it did no better between like cases than predicting no change. Against 10 measured levels of dangling bonds at Si and SiC under SiO₂, HSE06 was 0.58 eV off on average (28% of the gap). That failed our check, as it did no better between like cases than predicting no change. On Si its +1/0 levels were on average 0.31 eV too low (28%), and its 0/−1 levels 0.13 eV too high (12%). On SiC those of a C adatom over a second-layer C, which may not be the measured centre, were 2.01 eV too high (62%). On the hollow site, which was tried afterwards, its +1/0 level was 0.43 eV too low (13%), and its 0/−1 level 0.92 eV too high (28%). Against 46 measured levels of main-group defects in bulk crystals, placed in the middle of such stacks' channels, HSE06 gave a value for 43, and was 0.13 eV off on average (7% of the gap). That missed our marks, but beat predicting no change between like cases. Against 24 measured levels of transition metals placed likewise, HSE06 was 0.18 eV off on average (13% of the gap). That passed our check. Against 9 measured levels in insulators, which are less surely assigned, HSE06 gave a value for 7, and was 0.54 eV off on average (8% of the insulator's calculated gap), mostly too low. That missed our marks, but beat predicting no change between like cases. Against 36 measured valence offsets at insulators, HSE06 was 0.73 eV off on average (36% of their size), mostly too low. That missed our marks, but beat predicting no change between like cases. HSE06's isotropic hyperfine couplings were a median of 22% from 9 measured ones. That missed our marks, but beat predicting no change between like cases. This stack's HSE06 barrier for holes from 4H-SiC into amorphous SiO₂, at its (0001) face, is 0.64 eV (23%) under the median of 4 laboratories' measurements, which span 1.1 eV. This stack's HSE06 barrier for electrons from the valence edge of 4H-SiC into amorphous SiO₂, at its (0001) face, is 0.72 eV (12%) under one laboratory's measurement. A 4×4 k-mesh moved r²SCAN's formation energies of seven defects by up to 0.03 eV (about 1%) in a stack on Si that is 12 Å wide, and a Si vacancy's by 0.18 eV (about 5%) in one of 11 Å. The search for forms had one round unless the method says two, and it can miss a lower one, above all in a glass. After one round, a harder search put some charge over 0.1 eV lower in r²SCAN in 18 of 70 random defects, by 0.55 eV on average (19% of those formation energies) and up to 1.3. After two, a third round did so in 8 of 50 others, by 0.47 eV on average (23% of those formation energies) and up to 1.0. A state with fewer than two unpaired electrons had our DFT code's light search for lower electronic states, and its standard one lowered none of 180 such states. In 139 defects, VASP's r²SCAN levels on the same structures differed by 0.02 eV on average (0.8% of the first layer's HSE06 gap). In 73 cases drawn at random, a wider search from another seed found a passivated form over 0.1 eV lower in r²SCAN for 21, by up to 3.44 eV (74% of its binding energy). In 69 cases, VASP's r²SCAN binding energy on the same structures differed by 0.03 eV on average (0.5%).", "notes": ["The stack was built round an H atom at this site, so a larger passivant may have less room than one that was there as the insulator grew.", "In each charge the search preferred forms in which the passivant stays as a cap on that atom. One with other bonds can be lower.", "Bare: At a level outside the gap of 4H-SiC, one of the two charges would in time give its carrier to those bands. It stays at the defect here, since this thin cell's gap is wider or its own atoms hold it."], "conventions": "Edges, levels and orbitals count from each functional's own valence edge of 4H-SiC, where that layer comes nearest to the bare defect. A built-in field makes that edge vary with depth, which moves any energy that changes the charge. A binding energy is what it takes to remove the passivant, and a reaction energy is negative where passivation gives energy off. A solid element has its r²SCAN structure, a dense k-mesh, and no spin unless it's Cr, Mn, Fe, Co or Ni. An energy at an edge or at mid-gap has the Fermi level there in 4H-SiC, and each defect in its lowest held charge. Atoms keep their numbers in the clean stack, added ones follow those, and z runs across the layers. Each near atom is at its periodic image nearest the defect, so a bond may cross the cell's edge. An IAO charge is an atom's charge in our DFT code's intrinsic atomic orbitals.", "band_edges_eV": {"HSE06": {"4H-SiC": {"valence": 0.0, "conduction": 3.13}, "amorphous SiO₂": {"valence": -2.36, "conduction": 5.11}}, "HISS": {"4H-SiC": {"valence": 0.0, "conduction": 3.67}, "amorphous SiO₂": {"valence": -2.67, "conduction": 5.87}}, "TASK": {"4H-SiC": {"valence": 0.0, "conduction": 2.96}, "amorphous SiO₂": {"valence": -2.12, "conduction": 6.38}}, "r²SCAN": {"4H-SiC": {"valence": 0.0, "conduction": 2.6}, "amorphous SiO₂": {"valence": -1.92, "conduction": 4.44}}, "G₀W₀ from HSE06, in the bulk crystal, on HSE06's scale, with no like correction to the defect's levels": {"known_error": "G₀W₀'s edges aren't shown to be better than the hybrids'. It has no vertex terms or vibrations, its gap of Si is 1.41 eV, or 26% over the 1.12 measured at room temperature, and a start from r²SCAN made seven crystals' gaps 6 to 15% narrower.", "4H-SiC": {"valence": -0.68, "conduction": 3.01}}}, "binding_energy_eV": {"against a free S atom": {"with both in charge +1": {"HSE06": 2.49, "HISS": 2.49}, "with both in charge 0": {"HSE06": 1.74, "HISS": 1.59, "r²SCAN": 1.87}, "with both in charge −1": {"HSE06": 1.89, "HISS": 1.77, "r²SCAN": 2.01}, "at the valence edge": {"HSE06": 2.3, "HISS": 2.33, "r²SCAN": 2.15}, "at mid-gap": {"HSE06": 1.74, "HISS": 1.59, "r²SCAN": 1.94}, "at the conduction edge": {"HSE06": 1.89, "HISS": 1.77, "r²SCAN": 2.01}}}, "reaction_energy_at_mid-gap_eV": {"exchanging atoms with orthorhombic S₈": {"HSE06": 1.11, "HISS": 1.11, "r²SCAN": 1.01}, "from H₂S, giving off H₂": {"HSE06": 1.53, "HISS": 1.6, "r²SCAN": 1.29}}, "effect on the gap of 4H-SiC": {"bare, it has a deep level in the gap; with the passivant, it has a deep level in the gap": ["HSE06", "HISS", "TASK", "r²SCAN"]}, "lowest_held_charges_as_the_Fermi_level_rises_through_that_gap": {"bare": {"HSE06": ["0", "−1"], "HISS": ["0", "−1"], "TASK": ["0", "−1"], "r²SCAN": ["0", "−1"]}, "passivated": {"HSE06": ["+1", "0", "−1"], "HISS": ["+1", "0", "−1"], "TASK": ["+1", "0", "−1"], "r²SCAN": ["+1", "0", "−1"]}}, "charge_transition_levels_eV": {"bare": {"+1/0": {"HSE06": -0.19, "HISS": -0.16, "TASK": -0.34}, "0/−1": {"HSE06": 1.77, "HISS": 2.2, "TASK": 1.34, "r²SCAN": 1.37}}, "passivated": {"+1/0": {"HSE06": 0.57, "HISS": 0.75, "TASK": 0.31, "r²SCAN": 0.27}, "0/−1": {"HSE06": 1.61, "HISS": 2.01, "TASK": 1.21, "r²SCAN": 1.24}}}, "agreement_of_the_functionals": {"spread_of_the_binding_energy_at_mid-gap": "0.35 eV, or 20% of HSE06's binding energy", "all_give_the_reaction_with_the_elements_one_sign": true}, "bare_at_mid-gap_in_HSE06": [{"charge": "0", "net_spin_moment_mu_B": 1, "atoms": [{"atom": "C4", "bonds_angstrom": {"Si30": 1.839, "Si18": 1.84, "Si21": 1.845}, "bond_angles_degrees": [113.6, 115.2, 115.6], "iao_charge": -0.83, "iao_charge_in_the_clean_stack": -0.99}], "largest_move_of_a_host_atom_angstrom": {"within 5 Å": 0.15, "beyond": 0.01}, "hirshfeld_spins": {"C4": 0.6}, "hyperfine_couplings_MHz": [{"atom": "C4", "isotope": "C-13", "isotropic": 101.3, "principal_values": [36.4, 36.4, 231.0]}, {"atom": "Si21", "isotope": "Si-29", "isotropic": 32.5, "principal_values": [31.5, 31.8, 34.3]}, {"atom": "Si18", "isotope": "Si-29", "isotropic": 31.4, "principal_values": [30.0, 30.7, 33.3]}, {"atom": "Si30", "isotope": "Si-29", "isotropic": 31.4, "principal_values": [29.9, 30.9, 33.2]}], "localised_orbitals": [{"eV": 2.23, "spin": "down", "filling": 0.0, "share_on_the_near_atoms": 0.86, "largest_shares": {"C4": 0.56}}], "included_correction_for_periodic_images_eV": 0.0}], "passivated_in_HSE06": [{"charge": "+1", "net_spin_moment_mu_B": 2, "atoms": [{"atom": "S283", "bonds_angstrom": {"C4": 1.671}, "iao_charge": 0.46}, {"atom": "C4", "bonds_angstrom": {"S283": 1.671, "Si18": 1.926, "Si30": 1.931, "Si21": 1.945}, "bond_angles_degrees": [105.2, 108.3, 110.1, 110.9, 110.9, 111.2], "iao_charge": -0.84, "iao_charge_in_the_clean_stack": -0.99}], "new_bonds_angstrom": {"C4–S283": 1.67}, "largest_move_of_a_host_atom_angstrom": {"within 5 Å": 0.31, "beyond": 0.16}, "hirshfeld_spins": {"S283": 1.02, "C4": 0.22}, "hyperfine_couplings_MHz": [{"atom": "S283", "isotope": "S-33", "isotropic": 17.7, "principal_values": [-50.2, 46.3, 57.1]}, {"atom": "Si30", "isotope": "Si-29", "isotropic": -28.0, "principal_values": [-38.6, -22.8, -22.6]}, {"atom": "Si21", "isotope": "Si-29", "isotropic": -28.2, "principal_values": [-38.1, -23.4, -23.2]}, {"atom": "O271", "isotope": "O-17", "isotropic": -17.0, "principal_values": [-37.4, -6.9, -6.7]}], "localised_orbitals": [{"eV": 0.87, "spin": "down", "filling": 0.0, "share_on_the_near_atoms": 0.9, "largest_shares": {"S283": 0.48, "C4": 0.11}}, {"eV": 0.99, "spin": "down", "filling": 0.0, "share_on_the_near_atoms": 0.89, "largest_shares": {"S283": 0.49, "C4": 0.12}}], "included_correction_for_periodic_images_eV": 0.1}, {"charge": "0", "net_spin_moment_mu_B": 1, "atoms": [{"atom": "S283", "bonds_angstrom": {"C4": 1.742}, "iao_charge": 0.08}, {"atom": "C4", "bonds_angstrom": {"S283": 1.742, "Si30": 1.872, "Si21": 1.891, "Si18": 1.894}, "bond_angles_degrees": [100.7, 105.1, 110.8, 111.6, 113.4, 114.5], "iao_charge": -0.86, "iao_charge_in_the_clean_stack": -0.99}], "new_bonds_angstrom": {"C4–S283": 1.74}, "largest_move_of_a_host_atom_angstrom": {"within 5 Å": 0.43, "beyond": 0.21}, "hirshfeld_spins": {"S283": 0.58, "C4": 0.09}, "hyperfine_couplings_MHz": [{"atom": "S283", "isotope": "S-33", "isotropic": 21.3, "principal_values": [-51.0, -48.6, 163.6]}, {"atom": "O271", "isotope": "O-17", "isotropic": -25.7, "principal_values": [-54.6, -11.3, -11.1]}, {"atom": "Si18", "isotope": "Si-29", "isotropic": -23.0, "principal_values": [-39.2, -15.0, -14.7]}, {"atom": "O251", "isotope": "O-17", "isotropic": -16.1, "principal_values": [-29.3, -9.6, -9.5]}], "localised_orbitals": [{"eV": -0.01, "spin": "up", "filling": 1.0, "share_on_the_near_atoms": 0.68, "largest_shares": {"S283": 0.29, "C4": 0.12, "O271": 0.07}}, {"eV": 0.09, "spin": "up", "filling": 1.0, "share_on_the_near_atoms": 0.81, "largest_shares": {"S283": 0.41, "C4": 0.11}}, {"eV": 0.28, "spin": "down", "filling": 1.0, "share_on_the_near_atoms": 0.87, "largest_shares": {"S283": 0.48, "C4": 0.1}}, {"eV": 2.02, "spin": "down", "filling": 0.0, "share_on_the_near_atoms": 0.91, "largest_shares": {"S283": 0.53, "C4": 0.1}}], "included_correction_for_periodic_images_eV": 0.0, "near_atoms_angstrom": {"C4": [0.13, 0.09, 0.86], "S283": [-0.13, -0.09, -0.86], "Si18": [-0.26, -1.66, 1.46], "Si30": [-1.17, 1.32, 1.42], "Si21": [1.89, 0.59, 1.34], "O271": [-1.8, -2.22, -0.62], "C14": [-1.94, -2.15, 0.8], "O251": [0.76, 2.51, -1.67], "O282": [-1.8, 1.89, -1.74], "C1": [-0.7, 3.0, 0.78], "Si198": [-0.7, 2.91, -1.09], "Si204": [-2.97, 0.89, -1.17], "O273": [2.25, -1.11, -2.2], "Si214": [-0.69, -3.0, -1.53], "O261": [-0.24, -2.16, -2.82], "C33": [-0.25, -1.65, 3.3], "C45": [-1.13, 1.32, 3.28], "Si208": [1.1, -1.34, -3.32], "C36": [1.88, 0.58, 3.22]}}, {"charge": "−1", "net_spin_moment_mu_B": 0, "atoms": [{"atom": "S283", "bonds_angstrom": {"C4": 1.82}, "iao_charge": -0.28}, {"atom": "C4", "bonds_angstrom": {"S283": 1.82, "Si18": 1.841, "Si30": 1.842, "Si21": 1.862}, "bond_angles_degrees": [90.8, 104.2, 112.7, 112.9, 113.3, 120.8], "iao_charge": -0.9, "iao_charge_in_the_clean_stack": -0.99}], "new_bonds_angstrom": {"C4–S283": 1.82}, "largest_move_of_a_host_atom_angstrom": {"within 5 Å": 0.54, "beyond": 0.18}, "localised_orbitals": [{"eV": 0.85, "spin": "both", "filling": 1.0, "share_on_the_near_atoms": 0.9, "largest_shares": {"S283": 0.53}}, {"eV": 1.2, "spin": "both", "filling": 1.0, "share_on_the_near_atoms": 0.86, "largest_shares": {"S283": 0.49, "C4": 0.12}}], "included_correction_for_periodic_images_eV": 0.15}], "higher_forms_with_the_passivant": {"charge +1": {"HSE06": [{"eV_higher": 0.03, "net_spin_moment_mu_B": 0, "new_bonds_angstrom": {"C4–S283": 1.72, "O271–S283": 1.95}}], "r²SCAN": [{"eV_higher": 0.14, "net_spin_moment_mu_B": 0, "new_bonds_angstrom": {"C4–S283": 1.7}}]}, "charge 0": {"r²SCAN": [{"eV_higher": 1.08, "net_spin_moment_mu_B": 1, "new_bonds_angstrom": {"C4–S283": 1.82, "O271–S283": 1.66}, "broken_bonds_angstrom": {"C14–O271": 2.3}}, {"eV_higher": 1.18, "net_spin_moment_mu_B": 1, "new_bonds_angstrom": {"C4–S283": 1.72, "C14–Si214": 2.05, "Si204–O271": 1.79, "O271–S283": 1.55}, "broken_bonds_angstrom": {"C14–O271": 2.78, "Si214–O271": 2.54}}]}}, "charges_tried_and_not_held_with_the_passivant": {"HSE06": {"+2": "the charge or a change of bonds went elsewhere in the stack"}, "r²SCAN": {"+3": "a hole lay in the stack's own filled states, wholly or in part", "+2": "a hole lay in the stack's own filled states, wholly or in part"}}, "run_times": ["r²SCAN relaxation in our DFT code, 4 runs (281 to 282 atoms): 48 to 110 s each on 16 vCPUs (AMD EPYC).", "search of the defect's forms with the learned potential PET-MAD, 3 runs (281 to 282 atoms): 245 to 357 s each on 16 vCPUs (AMD EPYC, Intel Xeon).", "r²SCAN single point with a search for lower states in our DFT code, 4 runs (281 to 282 atoms): 83 to 288 s each on 16 vCPUs (AMD EPYC).", "r²SCAN rough single points on the proposed forms in our DFT code, 2 runs (281 to 282 atoms): 38 to 99 s each on 16 vCPUs (AMD EPYC, AMD EPYC 9755).", "HSE06 relaxation in our DFT code (282 atoms): 221 s on 16 vCPUs (AMD EPYC).", "HSE06 single point with a search for lower states in our DFT code, 4 runs (281 to 282 atoms): 29 to 37 s each on one H200.", "HSE06 relaxation in our DFT code, 3 runs (281 atoms): 14 to 25 s each on one H200.", "HISS single point with a search for lower states in our DFT code, 4 runs (281 to 282 atoms): 48 to 66 s each on one H200.", "TASK single point with a search for lower states in our DFT code, 4 runs (281 to 282 atoms): 84 to 507 s each on 16 vCPUs (AMD EPYC).", "r²SCAN relaxation in our DFT code, 15 runs (282 atoms): 13 to 33 s each on one H100.", "relaxations with a learned potential, and not DFT, 6 runs (282 atoms): 9 to 16 s each on one shared H100.", "r²SCAN single point with a search for lower states in our DFT code, 3 runs (282 atoms): 13 to 28 s each on one H100.", "HSE06 relaxation in our DFT code, 5 runs (282 atoms): 15 to 96 s each on one H100.", "HSE06 single point with a search for lower states in our DFT code, 3 runs (282 atoms): 32 to 99 s each on one H100.", "HISS single point with a search for lower states in our DFT code, 3 runs (282 atoms): 65 to 159 s each on one H100.", "TASK single point with a search for lower states in our DFT code, 3 runs (282 atoms): 14 to 28 s each on one H100."]}